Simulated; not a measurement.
{"formula": "CaCuN", "space_group": "P4_2/mmc", "property": "refractive index and optical absorption", "method": {"name": "r²SCAN by independent particles, moved to HSE06's gap, without excitons, local fields, phonons or spin–orbit coupling", "program": "dft", "known_error": "In our tests on 54 crystals with direct gaps over 1.2 eV, it missed the refractive index measured below the gap by 3% on average, while Abbe numbers were about a quarter too high, and absorption near the edge was often only half the measured."}, "notes": ["The onsets share the error of HSE06's gap. In our tests on 80 compounds of Cu or Ag, HSE06 missed the measured gap by 0.35 eV on average, and was usually too narrow."], "caution": "Some of these results are doubtful; see the notes after them.", "structure": {"cell": {"a": 3.667, "c": 6.755}, "sites": [["Ca", "2e", 0, 0, 0.25], ["Cu", "2b", 0.5, 0.5, 0], ["N", "2c", 0, 0.5, 0]], "relaxed_in": "r²SCAN", "starting_structure": "a calculated one from the Alexandria database"}, "values": {"refractive_index_at_long_wavelengths": 2.84, "electronic_permittivity": 8.04, "refractive_index_at_589_nm": 3.17, "refractive_index_at_589_nm_by_polarisation": {"across c": 3.37, "along c": 2.86}, "birefringence_at_long_wavelengths": 0.425, "birefringence_at_589_nm": 0.503, "abbe_number": null, "onset_of_direct_absorption_at_1_per_μm_eV": 1.45, "onset_above_band_gap_eV": 0.07, "onset_of_direct_absorption_at_10_per_μm_eV": 1.75, "direct_absorption_at_589_nm_per_μm": 20, "efficiency_of_an_ideal_solar_cell_0.5_μm_thick_by_direct_absorption_percent": 30.7}, "ground_state": {"method": "r²SCAN", "program": "dft", "energy_above_hull_meV_per_atom": 0, "magnetic_order": "none"}, "notes_on_the_results": {"notes": ["Every transition is moved up by 0.92 eV, which makes the least direct gap 1.43 eV, as in HSE06. The band gap in HSE06 is 1.38 eV, and without phonons nothing is absorbed between the two.", "The transition across r²SCAN's least direct gap, at M, is allowed: its Kane energy 2|p|²/m is 1.67 eV, as a mean over polarisations (2.5 across c and 0.00 along c). That is summed over the 3 transitions within about 0.03 eV of the lowest.", "Some polarisation reaches 1 per μm at 1.44 eV, and at 1.87 eV all of them do, a spread of 0.43 eV. By axis, it is first reached at 1.44 eV across c and 1.87 eV along c.", "Up to 8 eV, the mean ε₂, smoothed, has peaks of 5.5 at 2.1 eV, 7.5 at 3.5 eV and 8.2 at 5.2 eV.", "Light of 589 nm lies above the direct gap, so the index there is the real part of a complex one, which we haven't tested and which can change fast with the wavelength. The mean index doesn't rise from 656 nm to 486, where it is 3.29 and 2.85, so it has no Abbe number.", "Sunlight (AM1.5G) offers 33.5 mA/cm² above the band gap of 1.38 eV, of which a film 500 nm thick on a mirror, with no reflection at its front, absorbs 30.8 by direct transitions. With only the radiative loss of a perfect absorber with that gap, a film's efficiency would be 30.7%. That is as uncertain as the absorption near the edge.", "The shift exceeds the gap that it corrects, so the strength of the absorption near the edge is uncertain.", "The remaining notes are on the crystal's structure and ground state.", "In r²SCAN, a gap as narrow as this crystal's is often half the real one, or less."]}, "run_times": {"this_property": ["HSE06 single point with band energies (6 atoms, 216 k-points, bands at 3 k-points): 14 s on 16 vCPUs (AMD EPYC).", "r²SCAN single point with independent-particle optics, 2 runs (6 atoms, 384 k-points): 10 s (1 k-point for the optics, 19 empty bands) and 3.0 min (30 empty bands) on 4 vCPUs (Intel Xeon).", "Together these used 16 vCPU-minutes."]}}